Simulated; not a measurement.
{"formula": "ErZn12", "space_group": "I4/mmm", "property": "surface energy and work function", "of": {"face": "(1 1 0)", "terminations": ["half a plane of Zn, with 2 Zn at 0.85 Å and 2 Zn at 1.75 Å beneath it as cut", "half a plane of Zn, with ErZn2 at 1.34 Å beneath it as cut"]}, "method": {"name": "r²SCAN on a slab", "program": "our DFT code", "known_error": "In our r²SCAN tests, work functions were 0.2 eV too low on average and up to 0.7 (37 faces of 16 crystals), and five elements' mean surface energies within 21% of measurement; compounds' are untested."}, "notes": ["The surface stress is rough: in our test on one face of a metal, it went from 0.8 to 1.9 N/m with the mesh and the thickness.", "The cut leaves half of one plane on each side, and a face that ends in a whole plane can have very different values.", "The cut breaks 41.2 Zn–Zn (2.54 to 2.82 Å) and 19.0 Er–Zn (3.09 to 3.34 Å) bonds per nm², for the two new faces together.", "The slab's two sides differ, so its energy and stress are their means, and any pair of numbers is in the order of the terminations.", "The slab is bare and stoichiometric. A learned potential (PET-OMat) chose its cut and starting positions, from which r²SCAN relaxed it, with its middle held. A reconstruction may have been missed, and no other thickness was tried.", "The remaining notes are on the crystal's structure and ground state.", "Er is calculated as trivalent, with its 4f electrons held in the core, so their moment and levels are left out. Its PAW file is pslibrary's, regenerated with an added f projector that was set by agreement with VASP."], "caution": "Some of these results are doubtful; see the notes after them.", "values": {"mean_surface_energy_J_per_m2": 1.36, "work_function_eV": [4.29, 4.16], "mean_tensile_surface_stress_averaged_over_directions_N_per_m": 0.4, "outer_atoms_move_out_from_slab_middle_A": [{"Zn": -0.21}, {"Zn": -0.12}]}, "structure": {"cell": {"a": 8.725, "c": 5.112}, "sites": [["Er", "2a", 0, 0, 0], ["Zn", "8f", 0.25, 0.25, 0.25], ["Zn", "8i", 0.354, 0, 0], ["Zn", "8j", 0.2831, 0.5, 0]], "relaxed_in": "r²SCAN", "starting_structure": "a measured one from the Crystallography Open Database", "slab": {"atoms": 52, "thickness_A": 12.3, "surface_cell": {"a": 6.68, "b": 9.84, "gamma": 73.7}}}, "ground_state": {"method": "r²SCAN", "program": "our DFT code", "energy_above_hull_meV_per_atom": 0, "magnetic_order_without_4f_moments": "none"}, "notes_on_the_results": {"notes": ["Relaxing forms new Zn–Zn bonds of 2.65 Å in place of severed ones.", "It moves Zn atoms by up to 1.4 Å, so the values are of a face that has rearranged, and may no longer end as it was cut.", "Another cut of this face gives 1.33 J/m², as the mean of its two sides.", "Another cut of this face gives 1.28 J/m², as the mean of its two sides.", "Another cut of this face gives 1.31 J/m²."]}, "run_times": {"this_property": ["The learned potential PET-OMat, first guess at the structure, which DFT may not use (13 atoms): 9 s on 4 vCPUs (Intel Xeon).", "The learned potential PET-OMat, screening and relaxations of candidate slabs, 3 runs (at most 112 atoms): from 86 s (1 face) to 8.3 min (12 faces) on 16 vCPUs (AMD EPYC), summing to 11 min.", "Our DFT code, r²SCAN relaxation in a fixed cell, 2 runs (cell with vacuum, 5 steps): 6 s (39 atoms, 36 k-points) and 10 s (78 atoms, 20 k-points) on one H100 GPU.", "Our DFT code, r²SCAN relaxation in a fixed cell, 6 runs (cell with vacuum): from 58 s (26 atoms, 64 k-points, 4 steps) to 6.6 min (78 atoms, 18 k-points, 5 steps) on 16 vCPUs, summing to 15 min.", "Our DFT code, r²SCAN single point, 2 runs: 82 s (13 atoms, 1,215 k-points) and 5.3 min (39 atoms, 81 k-points, cell with vacuum) on 4 vCPUs (Intel Xeon 6975P-C).", "Our DFT code, r²SCAN single point, 12 runs: from 16 s (13 atoms, 11×11×11 k-mesh) to 5.8 min (78 atoms, 45 k-points, cell with vacuum) on 16 vCPUs, summing to 27 min.", "Our DFT code, r²SCAN single point (26 atoms, 630 k-points): 6 s on one H100 GPU.", "Together these used 15 vCPU-hours and 23 s of an H100.", "These runs were for 8 cuts of its faces together."]}}